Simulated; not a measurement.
{"step": "NiHCl* + H* → NiCl* + H2*", "face": "NiAl(110)", "about": "Part of a network of reactions for the thermal atomic layer deposition of NiAl on itself. The slab was cut from the crystal at rev-vdW-DF2's lattice (a = 2.881 Å), and is 6.2 Å thick, with its lowest 50% of atoms held and Al and Ni outermost. In rev-vdW-DF2 it had the lowest surface energy of 8 endings of 5 low-index faces that aren't polar, each in its smallest cell, at chemical potentials midway between those of the film's equilibria with its two neighbouring solids. In rev-vdW-DF2's tests of this slab with Cl, CO and an adatom, a finer k-mesh than the energies' moved an energy of adsorption by up to 0.02 eV (1.2%), a wider cell (where the site was the same) by 0.01 eV (1.1%), and more held layers by 0.04 eV (2.9%), where the percentages are of those energies' mean size.", "method": "Plane-wave PAW DFT in our DFT code. rev-vdW-DF2 made the structures and vibrations, from starts that learned potentials proposed, and r²SCAN+rVV10, optB88-vdW and RPBE are single points on those structures. optB88-vdW is close kin to rev-vdW-DF2, so their agreement shows little, and RPBE has no dispersion, so it binds large fragments too weakly. A star marks what is adsorbed. Each fragment is alone in its cell on a clean face, where a film that grows is crowded and rough. Energies are electronic, with no zero-point energy unless they say so. The slab is Al32Ni32, with its lowest 32 atoms held, in a cell of 0.94 nm² by 22.5 Å, with a dipole correction. Its k-mesh is 2×2 shifted for structures and 3×3 for energies, which are extrapolated from a Gaussian smearing of 0.2 eV. Each energy had a search for lower electronic states. rev-vdW-DF2's also tested for a magnet, and the other methods have spin only where it found one. Wavenumbers are with the slab held still, so by the reduced mass the stretch of a bond to one of its atoms is too low, by up to about half where that atom is much the lighter. Reactants and products are each at their lowest found, and apart, from runs that aren't among those timed here. For a metal complex that any cycle doses, a whole silane, H2, O2, O3 and N2O, that is only among the forms in which it lands from the gas. Atoms count as bonded within 1.22 times the sum of their covalent radii plus 0.1 Å, and hollows of different stacking aren't told apart.", "search": "The learned potential PET-MAD began 18 scans and 40 guesses with the bonds half made, and refined the lowest, which it also tried at 24 other places. Another learned potential climbed from 32 copies of the lowest tops. DFT tried 2 of the lowest paths, and a lower one may exist. Moves between sites and conformers are taken to be faster than the step. One calculator jumped between all these structures, which is the likely cause of any warning on its trajectory's energy.", "known_errors": ["Against 15 barriers of small molecules on Ru, Rh, Ir and NiAl, derived from measurements (three are those of functionals that match molecular beams, one of them RPBE), the mean absolute error was 0.41 eV (46% of the mean size) in rev-vdW-DF2, 0.50 (55%) in r²SCAN+rVV10, 0.35 (39%) in optB88-vdW and 0.16 (18%) in RPBE. On average rev-vdW-DF2 put the 7 from the gas 0.56 eV (77%) too low, the 5 splittings on the surface 0.29 eV (31%) too low and the 3 recombinations 0.28 eV (22%) too high. In rev-vdW-DF2, 29 differences between them of over 0.2 eV (0.87 on average) were 58% off, and 86% had the right sign. So rev-vdW-DF2 missed our pass mark (0.2 eV and 25%, with differences under 50% off and 85% right in sign). RPBE met it. Trends between faces are barely tested. No measured case had a halogen, a precursor or a large ligand, or was on Mo or a silicide.", "In all 26 whole reactions that were checked against tabulated enthalpies (of metal halides, carbonyls and RuO₄), all four methods put the way from the gaseous precursor to the film too far uphill, by a mean 1.6 to 1.9 eV a molecule (47% to 57% of the mean size). Their spread doesn't show this error, and how it's shared among the steps is unknown.", "A random 162 steps were searched again on PET-MAD alone, about three times as hard and from another seed. In rev-vdW-DF2 its top was over 0.1 eV lower (about 14% of a typical barrier) in 24, and that much higher in 11. Only 10 of the lower ones were converged saddles that lead to the products, and those were at most 0.5 eV lower.", "As a test of the program alone, VASP made r²SCAN+rVV10 single points on the same structures for 1099 steps of smaller fragments without spin. Its barriers differed from our DFT code's by a mean 0.004 eV (0.6% of their mean size), and by at most 0.03."], "outcome": "The top is a saddle that was converged on DFT's forces, with a negative curvature along its mode. DFT relaxations from its two sides gave the structures before and after it. Those could stop at 0.05 eV/Å, so either may be a shelf and no true minimum.", "top_above_the_reactants_eV": {"r²SCAN+rVV10": 1.29, "optB88-vdW": 1.08, "RPBE": 0.9}, "reaction_energy_eV": {"rev-vdW-DF2": 0.69, "r²SCAN+rVV10": 0.99, "optB88-vdW": 0.57, "RPBE": 0.47, "range": "0.52 eV, 76% of their mean size (0.42 eV without RPBE)", "signs": "agree"}, "rates": {"about": "By transition-state theory, at kT/h over the highest in free energy of the top and the two sides, with no tunnelling, diffusion or count of equivalent paths. Where two fragments meet, a constant is per site, and is to be multiplied by both coverages. The adsorbate's atoms vibrate harmonically on a rigid slab, with imaginary modes and those under 50 cm⁻¹ raised to that, which understates the entropy of what is loosely bound.", "°C": [200, 300, 400], "forward": {"rev-vdW-DF2_zero_point_change_to_the_top_eV": -0.02, "rev-vdW-DF2_prefactor_over_the_top_at_300_°C_per_s": "1.1e+13", "log10_rate_constant_per_s": {"rev-vdW-DF2": [1.3, 3.4, 4.9], "r²SCAN+rVV10": [-0.6, 1.8, 3.5], "optB88-vdW": [1.7, 3.7, 5.1], "RPBE": [3.7, 5.3, 6.5], "range": [4.3, 3.5, 3.0], "range_without_RPBE": [2.3, 1.9, 1.6]}}, "backward": {"rev-vdW-DF2_zero_point_change_to_the_top_eV": 0.03, "rev-vdW-DF2_prefactor_over_the_top_at_300_°C_per_s": "1.5e+10", "log10_rate_constant_per_s": {"rev-vdW-DF2": [5.5, 6.1, 6.6], "r²SCAN+rVV10": [6.8, 7.2, 7.5], "optB88-vdW": [4.6, 5.4, 6.0], "RPBE": [5.5, 6.2, 6.6], "range": [2.2, 1.8, 1.5], "range_without_RPBE": [2.2, 1.8, 1.5]}}}, "in_rev-vdW-DF2": {"apart": {"NiHCl*": "Ni to 2 Al and 2 Ni; Cl to 1 Ni; H to 1 Ni", "H*": "H to 1 Al and 2 Ni", "NiCl*": "Ni to 2 Al and 2 Ni; Cl to 1 Al", "H2*": "no bond to the slab"}, "along_the_path": {"before": {"eV_against_the_top_on_the_structures_mesh": -0.67, "parting_Ni1–H3_Å": 1.55, "forming_H3–H4_Å": 2.0, "bonded": "Ni to 2 Al and 2 Ni; Cl to 1 Ni; H to 1 Ni; H to 2 Al and 1 Ni"}, "top": {"eV_against_the_top_on_the_structures_mesh": 0.0, "parting_Ni1–H3_Å": 1.89, "forming_H3–H4_Å": 0.96, "bonded": "Ni to 2 Al and 1 Ni; H to 1 Ni (×2)"}, "after": {"eV_against_the_top_on_the_structures_mesh": -0.07, "parting_Ni1–H3_Å": 2.49, "forming_H3–H4_Å": 0.86, "bonded": "Ni to 2 Al and 1 Ni; H to 1 Ni (×2)"}}, "at_the_top": {"bonds_to_the_slab_Å": {"Ni1–Al(s)": [2.31, 2.31], "Ni1–Ni(s)": [2.42], "H3–Ni(s)": [1.65], "H4–Ni(s)": [1.58]}, "own_bonds_Å": {"Ni1–Cl2": 2.08, "H3–H4": 0.96}, "bader_charge_e": -1.09, "bader_charges_e": {"Ni1": -0.5, "Cl2": -0.51, "H3": -0.01, "H4": -0.08}, "work_function_eV": {"clean": 4.89, "with_it": 5.8}, "d_band_centre_of_the_bonded_atoms_when_clean_eV": -1.53, "largest_move_of_a_slab_atom_Å": 0.24, "wavenumbers_cm-1": "27i 23 53 150 173 335 413 466 499 754 1490 1914", "structure_Å": "Ni1 0.00 0.00 1.62; Cl2 0.08 -0.09 3.69; H3 -1.54 1.10 1.62; H4 -2.32 1.65 1.57; Al(s) -1.22 -1.07 -0.03; Al(s) 0.61 1.51 -0.03; Ni(s) 1.35 -0.95 -0.16; Ni(s) -1.95 1.39 0.05"}}, "run_times": ["a search for a fragment's poses with the learned potential PET-MAD (67 atoms): 96 s on 16 vCPUs (AMD EPYC).", "a search for a step's saddles with the learned potential PET-MAD (68 atoms): 1,272 s on 16 vCPUs (AMD EPYC).", "rev-vdW-DF2 search for a saddle and its ends in our DFT code, with the learned potential PET-MAD choosing the steps, 2 runs (68 atoms): 266 to 514 s each on 16 vCPUs (AMD EPYC).", "rev-vdW-DF2 relaxation of a slab in our DFT code (64 atoms): 23 s on 16 vCPUs (AMD EPYC).", "rev-vdW-DF2 single point on a slab in our DFT code, with a search for lower electronic states, 3 runs (64 to 68 atoms): 11 to 184 s each on 16 vCPUs (AMD EPYC).", "r²SCAN+rVV10 single point on a slab in our DFT code, with a search for lower electronic states, 2 runs (64 to 68 atoms): 71 to 88 s each on 16 vCPUs (AMD EPYC).", "optB88-vdW single point on a slab in our DFT code, with a search for lower electronic states, 2 runs (64 to 68 atoms): 18 to 32 s each on 16 vCPUs (AMD EPYC).", "RPBE single point on a slab in our DFT code, with a search for lower electronic states, 2 runs (64 to 68 atoms): 17 to 22 s each on 16 vCPUs (AMD EPYC).", "searches for saddles and their ends with a learned potential, and not DFT (68 atoms): 18 s on one shared H100.", "rev-vdW-DF2 force constants of an adsorbate by finite differences in our DFT code (68 atoms): 274 s on 16 vCPUs (AMD EPYC)."]}